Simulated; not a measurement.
{"formula": "Ba3CePu2O9", "space_group": "P-3m1", "property": "refractive index and optical absorption", "method": {"name": "r²SCAN by independent particles, moved to HSE06's gap, without excitons, local fields, phonons or spin–orbit coupling", "program": "dft", "known_error": "We have no test on magnets, and in our tests on 54 other crystals with direct gaps over 1.2 eV, it missed the refractive index measured below the gap by 3% on average."}, "notes": ["Spin–orbit coupling, which is left out, splits a partly filled f shell, and may change the gap and this spectrum markedly.", "The onsets share the error of HSE06's gap. We have no test on such magnets, and in our tests on four magnetic dioxides of actinides HSE06 missed the measured gap by 0.3 eV on average.", "The remaining notes are on the crystal's structure and ground state.", "A partly filled 5f shell has several states in r²SCAN, and a calculation can end in one that is up to 0.1 eV per atom above the lowest, with another gap and another ranking of the magnetic orders.", "r²SCAN puts the filled 5f levels of plutonium too high and the empty ones too low, so the real gap may be much wider than r²SCAN's, as it was by 1.5 to 2 eV in our tests of three dioxides.", "r²SCAN can choose the wrong magnetic order, or give one to a crystal that really has none."], "caution": "Some of these results are doubtful; see the notes after them.", "values": {"refractive_index_at_long_wavelengths": 2.02, "electronic_permittivity": 4.08, "refractive_index_at_589_nm": 2.07, "birefringence_at_long_wavelengths": 0.004, "birefringence_at_589_nm": 0.005, "abbe_number": 26, "onset_of_direct_absorption_at_1_per_μm_eV": 3.19, "onset_above_band_gap_eV": 0.02, "onset_of_direct_absorption_at_10_per_μm_eV": 3.78, "direct_absorption_at_589_nm_per_μm": 0, "efficiency_of_an_ideal_solar_cell_0.5_μm_thick_by_direct_absorption_percent": 0.8}, "structure": {"cell": {"a": 6.238, "c": 7.632}, "sites": [["Ba", "1a", 0, 0, 0], ["Ba", "2d", "1/3", "2/3", 0.3313], ["Ce", "1b", 0, 0, 0.5], ["Pu", "2d", "1/3", "2/3", 0.8346], ["O", "3e", 0.5, 0, 0], ["O", "6i", 0.1677, 0.8323, 0.6692]], "relaxed_in": "r²SCAN", "starting_structure": "a calculated one from the Alexandria database"}, "ground_state": {"method": "r²SCAN", "program": "dft", "energy_above_hull_meV_per_atom": 45, "magnetic_order": "antiferromagnetic"}, "notes_on_the_results": {"notes": ["Every transition is moved up by 2.61 eV, which makes the least direct gap 3.19 eV, as in HSE06. That is also its band gap, to within 0.02 eV.", "The transition across r²SCAN's least direct gap, at K, is forbidden or nearly so: its Kane energy 2|p|²/m is under 0.01 eV. No transition at that point up to 3.0 eV higher has a mean Kane energy of 1 eV.", "Some polarisation reaches 1 per μm at 3.19 eV, but from 3.23 to 3.72 eV none does, and only at 3.76 eV do they all. By axis, it is first reached at 3.19 eV across c and 3.76 eV along c. In between, the strongest absorption falls back to 0.00 per μm, at 3.33 eV.", "Up to 10 eV, the mean ε₂, smoothed by 0.1 eV, has peaks of 2.3 at 3.9 eV, 0.43 at 4.6 eV, 2.8 at 6.1 eV and 5.5 at 7.0 eV.", "Sunlight (AM1.5G) offers 1.1 mA/cm² above the band gap of 3.18 eV, of which a film 500 nm thick on a mirror, with no reflection at its front, absorbs 0.3. With only the radiative loss of a perfect absorber with that gap, a film's efficiency would be 0.8%. That is as uncertain as the absorption near the edge.", "The shift exceeds the gap that it corrects, so the strength of the absorption near the edge is uncertain. Where that absorption is strong, the index is uncertain too, even at long wavelengths. In a magnet one shift for all transitions is crude, and those within an ion's own shell, which colour many such crystals, are missing. With Pu, spin–orbit coupling could lower the edge by anything from almost nothing to about 1.2 eV, and no value from this spectrum is corrected for that. If p, d or f levels of Pu form a band edge, spin–orbit coupling mixes them, which can brighten a weak or forbidden transition, though not one that parity forbids, and can shrink the spread between polarisations. r²SCAN misplaces the f levels of Ce and Pu, so the transitions from or to them are unreliable.", "A weaker band lies below the main absorption, and the onset at 1 per μm may be either's.", "The remaining notes are on the crystal's structure and ground state.", "The ground state's moments on plutonium are the spins alone, without the orbital moments that spin–orbit coupling brings. The real moments on plutonium, and their order, may be quite different, or they may vanish."]}, "run_times": {"this_property": ["HSE06 single point with band energies, 2 runs (15 atoms, 36 k-points, bands at 3 k-points, spin-polarised): 2.4 to 3.5 min each on 16 vCPUs (Intel Xeon).", "PBEsol+U single point, 2 runs (15 atoms, 18 k-points, spin-polarised): 45 to 47 s each on 4 vCPUs (Intel Xeon).", "PBEsol+U search for the lowest filling of the orbitals (15 atoms, 18 k-points, spin-polarised, light settings): 75 s on 4 vCPUs (Intel Xeon).", "r²SCAN single point with independent-particle optics (15 atoms, 144 k-points, 103 empty bands, k·p interpolation between the k-points, spin-polarised): 33 min on 16 vCPUs (Intel Xeon).", "r²SCAN single point with independent-particle optics (15 atoms, 144 k-points, 1 k-point for the optics, 72 empty bands, spin-polarised): 6.4 min on 4 vCPUs (Intel Xeon).", "Together these used 11 vCPU-hours."]}}